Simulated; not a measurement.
{"formula": "B2CS", "space_group": "I-42d", "property": "piezoelectric response", "method": {"name": "r²SCAN, from the Berry phases and stresses of strained cells, the Born charges and the vibrations at Γ, at 0 K", "program": "dft", "known_error": "In our tests of r²SCAN on three crystals like wurtzite, d₃₃ was 2 to 20% from the measured one, and a soft crystal's coefficients, or those whose electrons' and atoms' parts largely cancel, can be much further off."}, "notes": ["The coefficients are the independent ones of one domain, in Voigt's notation, with x along a and y in the plane of a and b. e is for a held strain, and d for a free crystal.", "The remaining notes are on the crystal's structure and ground state.", "The gap in r²SCAN is typically 20 to 30% too narrow, by our tests."], "values": {"largest_longitudinal_e_C_per_m2": 0.99, "largest_longitudinal_d_pC_per_N": 2.0, "largest_shear_d_pC_per_N": 3.5, "size_of_hydrostatic_d_pC_per_N": 0.0, "largest_longitudinal_g_mV_m_per_N": 24.5, "largest_thickness_coupling_k2_percent": 2.2, "largest_shear_thickness_coupling_k2_percent": 3.6, "largest_clamped_film_e31f_C_per_m2": 0.88, "largest_harvesting_figure_GPa": 9.4, "e_C_per_m2": {"e14": 0.88, "e36": 0.81}, "d_pC_per_N": {"d14": 3.5, "d36": 3.4}, "elastic_constants_GPa": {"C11": 474, "C12": 72.7, "C13": 98.8, "C33": 494, "C44": 251, "C66": 237}}, "structure": {"cell": {"a": 4.149, "c": 8.201}, "sites": [["B", "8d", 0.1853, 0.25, 0.125], ["C", "4a", 0, 0, 0], ["S", "4b", 0, 0, 0.5]], "relaxed_in": "r²SCAN", "starting_structure": "a calculated one from the Alexandria database"}, "ground_state": {"method": "r²SCAN", "program": "dft", "energy_above_hull_meV_per_atom": 75, "magnetic_order": "none"}, "notes_on_the_results": {"notes": ["The longitudinal e is largest in size along (x, y, z) = (0.58, 0.58, 0.58), at +0.99 C/m². Of that, +1.00 comes from the electrons with the atoms held, and −0.01 from the atoms' shifts.", "A plate's most nearly longitudinal thickness vibration has a coupling k² of up to 2.2%, with the plate's normal along (x, y, z) = (0.58, 0.58, 0.57). Along it, the static permittivity with the cell held is 8.9, and the stiffness against stretching is 549 GPa. A shear thickness vibration's k² is up to 3.6%, with the normal along (x, y, z) = (0.70, 0.00, 0.71). Its motion is along (x, y, z) = (0.00, 1.00, 0.00), with an e of 0.84 C/m² in size and a stiffness at zero field of 244 GPa. The static permittivity along that normal is 8.7.", "In a film that its substrate holds in the plane, the transverse coefficient e₃₁,f, which is the charge on its faces for a stretch in the plane, is up to 0.88 C/m² in size, with the film's normal along a. With that normal, e₃₁,f is −0.88 C/m² for a stretch along (x, y, z) = (0.00, 0.71, −0.71), against +0.88 for one across that. Of the −0.88, −0.87 comes from the electrons with the atoms held, and −0.01 from the atoms' shifts. The harvesting figure e₃₁,f²/ε is up to 9.4 GPa, with the normal along a, where the film's relative permittivity is 9.3.", "In size, the largest longitudinal d is 2.0 pC/N, along (x, y, z) = (0.58, 0.58, 0.58). The largest voltage coefficient g of a plate with electrodes on its faces, which is d over the free crystal's permittivity, both along its normal, is 24.5 mV m/N, along (x, y, z) = (0.57, 0.57, 0.59). The largest shear coefficient of any cut is 3.5 pC/N in size, with the field along a, and the shear in the plane normal to the field. The crystal isn't polar, so an equal pressure on all sides gives no polarisation."]}, "run_times": {"this_property": ["r²SCAN DFPT Γ-point phonons, permittivity and Born charges with their ground state (8 atoms, 200 k-points, 11×11×11 k-mesh for the density and further k-points of its own for the field's response): 18 s on 16 vCPUs (AMD EPYC).", "r²SCAN single point with Berry-phase polarisation, 5 runs (8 atoms, 8×8×8 k-mesh): 10 to 19 s each on 4 vCPUs (AMD EPYC), summing to 73 s.", "Together these used 9.7 vCPU-minutes."]}}